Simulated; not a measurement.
{"formula": "SrCN2", "space_group": "R-3m", "property": "point defect", "of": {"defect": "interstitial N"}, "method": {"name": "DD-RSH-CAM supercell at one k-point, with the atoms held where r²SCAN left them after a search in PBEsol, and corrected for its size", "program": "VASP 6.6.1, with our DFT code for the band gap and the permittivities, and pydefect 0.10.1 for the correction", "known_error": "This sort of defect wasn't checked systematically, but donors' levels deeper than 0.1 eV were 0.4 eV from measured ones on average, and anion vacancies' 0.2 eV."}, "notes": ["Charges from +1 to −3 were calculated, in a supercell of 48 atoms whose images lie 9.7 Å apart. There, at one mean-value k-point, away from Γ, VASP relaxed 17 defect structures with PBEsol, and then, with r²SCAN, the best at each charge that the defect held. A relaxation stops, often at its first step in the second functional, once it is predicted to gain under 4 meV more in the first or 8 meV in the second, and that gain is counted. One that runs out of steps may have up to 50 meV left. The size correction (after Kumagai and Oba) uses a static permittivity of 6.2 to 9.5 by axis.", "Each charge's spin was chosen in PBEsol, at a k-point that splits degenerate levels, so a higher one may be the true one. Only its likeliest places were calculated, so a lower one may have been missed. Only the nearest neighbours are listed, so longer bonds may be left out.", "The remaining notes are on the crystal's structure and ground state.", "The gap in r²SCAN is typically 20 to 30% too narrow, by our tests."], "caution": "Some of these results are doubtful; see the notes after them.", "structure": {"cell": {"a": 3.973, "c": 15.095}, "sites": [["Sr", "3a", 0, 0, 0], ["C", "3b", 0, 0, 0.5], ["N", "6c", 0, 0, 0.4185]], "relaxed_in": "r²SCAN", "starting_structure": "a measured one from the Crystallography Open Database"}, "values": {"host_band_gap_eV": 5.98, "stable_charges": [1, 0, -1, -2], "transition_levels": [{"charges": "+1/0", "above_valence_band_eV": 2.11, "below_conduction_band_eV": 3.86}, {"charges": "0/-1", "above_valence_band_eV": 3.4, "below_conduction_band_eV": 2.58}, {"charges": "-1/-2", "above_valence_band_eV": 4.88, "below_conduction_band_eV": 1.1}]}, "ground_state": {"method": "r²SCAN", "program": "our DFT code", "energy_above_hull_meV_per_atom": 0, "magnetic_order": "none"}, "notes_on_the_results": {"notes": ["VASP then ran DD-RSH-CAM on five of the defect's structures and on the perfect cell, with the atoms held. Those are the states that were stable in r²SCAN or might become so, and the hybrid hasn't tested any other charge. The valence-band top is the perfect cell's highest level, moved by r²SCAN's step from its k-point to the true top, and the gap of 6.0 eV is DD-RSH-CAM's by our DFT code. DD-RSH-CAM's share of exact exchange falls from 100% at short range to 33% at long range, which is the inverse of the crystal's electronic permittivity, and is half way between at 0.4 Å.", "As the Fermi level rises through the gap, the defect's charge goes from +1 to 0, then −1, then −2. (+1/0) lies 2.11 eV above the valence-band top and 3.86 eV below the conduction-band bottom. (0/−1) lies 3.40 eV above the valence-band top and 2.58 eV below the conduction-band bottom. (−1/−2) lies 4.88 eV above the valence-band top and 1.10 eV below the conduction-band bottom.", "Counting from the valence-band top, the study from r²SCAN's energies, in HSE06's gap of 4.4 eV, has (+1/0) at 1.00 eV; (0/−1) at 1.99 eV; (−1/−2) at 3.51 eV. That puts (+1/0) 3.38 eV, (0/−1) 2.39 eV and (−1/−2) 0.87 eV below HSE06's conduction-band bottom.", "At a charge of −2, with one unpaired electron and 89% of the atoms' spin on two N, it has 1 C at 1.36 Å. At a charge of −1, it has 1 C at 1.37 Å. At a charge of 0, with one unpaired electron and 89% of the atoms' spin on two N, it has 1 C at 1.39 Å and 1 N at 1.47 Å. At a charge of +1, with two unpaired electrons and 71% of the atoms' spin on one N, it has 1 C at 1.27 Å and 1 N at 1.29 Å.", "At a charge of 0, DD-RSH-CAM leaves a force of 1.7 eV/Å, net of any in the perfect cell, on an atom, so that state might gain up to some tenths of an eV by relaxing.", "Another form of this crystal is 1 meV per atom lower, so this one may be unstable to a distortion that this supercell can't hold."]}, "run_times": {"this_property": ["Our DFT code, r²SCAN DFPT permittivity and Born charges with their ground state (4 atoms, 196 k-points, further k-points of its own for the field's response): 9 s on 4 vCPUs (AMD EPYC).", "Our DFT code, RPA@r²SCAN dielectric matrix at one q-point with its ground state (4 atoms, 2×2×2 k-mesh, 617 empty bands, 150 eV screening cutoff): 5 s on 4 vCPUs (AMD EPYC).", "Our DFT code, DD-RSH-CAM single point (4 atoms, 108 k-points): 7 s on 16 vCPUs (AMD EPYC).", "Our DFT code, DD-RSH-CAM's screened stand-in single point with band energies (4 atoms, 108 k-points, bands at 2 k-points): 13 s on 16 vCPUs (AMD EPYC).", "Our DFT code, r²SCAN single point (4 atoms, 196 k-points): 4 s on 4 vCPUs (AMD EPYC).", "Our DFT code, HSE06 single point with band energies (4 atoms, 108 k-points, bands at 2 k-points): 7 s on 16 vCPUs (AMD EPYC).", "Our DFT code, r²SCAN single point with band energies (4 atoms, 320 k-points, bands at 4 k-points): 6 s on 4 vCPUs (AMD EPYC).", "Our DFT code, r²SCAN DFPT Γ-point phonons, permittivity and Born charges with their ground state (4 atoms, 196 k-points, further k-points of its own for the field's response): 16 s on 4 vCPUs (AMD EPYC).", "pydefect, finite-size charge corrections, 23 runs: 2 to 4 s each on 4 vCPUs (AMD EPYC), summing to 73 s.", "Its runs, timed or not, include those on the perfect crystal, and the semilocal search for the defect's structures."]}}